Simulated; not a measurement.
{"formula": "NaNpO3", "space_group": "Cc", "property": "orbital make-up of the electronic states", "method": {"name": "r²SCAN+U (U = 1 eV on Np), with Löwdin's projections of the states", "program": "dft", "known_error": "We haven't tested it with a U on an f shell, and without a U another choice of orbitals often changes a share by 10 to 60% of itself, and typically moves a centre by 0.1 eV, or by 0.3 for an early metal's d and 0.7 for a metal's p."}, "notes": ["The DFT code projects the states on free atoms' orbitals, made orthogonal by Löwdin's method, and our own script averages over energy, so counts and shares are approximate.", "A shell's centre is the mean energy of the middle 80% of its filled states, over all its element's atoms, and its marks are the means around their 10% and 90% points. Its count includes its share of the bonds, so a formally empty shell has one too.", "What a shell has below the lowest energy that is counted, as in the 2s bands of N, O and F, is left out, so its count can be short.", "Energies are from the valence-band top, and states are counted down to −12 eV. A shell may have gaps between its marks, so its centre is a mean and needn't be a level. Weight in a distant band can pull a mark far out, and the centre too.", "The U lowers the filled states of the shell that it acts on and raises the empty ones, so these figures depend on its size.", "In reality the 5f states of Np are much changed by spin–orbit coupling and by correlation, which are left out, so their figures are only a rough guide.", "The shares of the highest filled and the lowest empty state are means over any states that are degenerate with them. Those within 0.3 eV can differ, since a flatter band nearby can outweigh that state.", "The rest of the states lies in shells that aren't named, such as most elements' outer s, or in no orbital, as between the atoms. Most metals' empty p shells aren't projected on, so their neighbours' counts and shares take in part of that weight.", "The d shell of Np is wide enough to take in part of the neighbours' states, so its weight in the filled states can be too high.", "The remaining notes are on the crystal's structure and ground state.", "The ground state's moments on neptunium are the spins alone, without the orbital moments that spin–orbit coupling brings. The real moments on neptunium, and their order, may be quite different, or they may vanish.", "With spin–orbit coupling a gap in r²SCAN+U is usually too narrow, so it needn't be nearer the real one than the gap without.", "r²SCAN+U can choose the wrong magnetic order, or give one to a crystal that really has none."], "caution": "The crystal's structure or ground state is in some doubt; see the notes after the results.", "structure": {"cell": {"a": 9.882, "b": 5.898, "c": 5.859, "beta": 122.74}, "sites": [["Na", "4a", 0, 0.238, 0], ["Np", "4a", 0.2291, 0.25, 0.6874], ["O", "4a", 0.1785, 0.4341, 0.9207], ["O", "4a", 0.2694, 0.077, 0.4334], ["O", "4a", 0.4795, 0.3438, 0.9258]], "relaxed_in": "r²SCAN+U (U = 1 eV on Np)", "starting_structure": "a calculated one, made by putting other elements into a structure from the Materials Project or the Crystallography Open Database and relaxing it with the learned potential PET-OMat"}, "values": {"filled_shells": {"Np 6d": {"electrons_per_atom": 1.6, "centre_eV": -3.91, "lower_mark_eV": -4.7, "upper_mark_eV": -2.5}, "Np 5f": {"electrons_per_atom": 3.6, "centre_eV": -1.57, "lower_mark_eV": -3.4, "upper_mark_eV": -0.1}, "O 2p": {"electrons_per_atom": 4.7, "centre_eV": -2.95, "lower_mark_eV": -4.4, "upper_mark_eV": -1.6}}, "shares_within_0.3_eV_of_the_valence_band_top_percent": {"Np 5f": 78, "O 2p": 19, "Np 6d": 1, "the rest": 2}, "shares_within_0.3_eV_of_the_conduction_band_bottom_percent": {"Np 5f": 90, "O 2p": 6, "Np 6d": 1, "the rest": 3}, "shares_of_the_highest_filled_state_percent": {"Np 5f": 75, "O 2p": 23, "the rest": 2}, "shares_of_the_lowest_empty_state_percent": {"Np 5f": 89, "O 2p": 7, "the rest": 5}, "other_spins_edge_below_the_valence_band_top_eV": 1.13, "other_spins_edge_above_the_conduction_band_bottom_eV": 0.7, "top_and_bottom_have_opposite_spins": false}, "ground_state": {"method": "r²SCAN+U", "program": "dft", "energy_above_hull_meV_per_atom": 59, "magnetic_order": "ferromagnetic", "kind_of_order_is_decided_in_this_method": false}, "notes_on_the_results": {"notes": ["The remaining notes are on the crystal's structure and ground state.", "The crystal's relaxation began in space group R3c with 10 atoms in the primitive cell, and didn't keep that symmetry.", "Another structure of this formula, one built by analogy with a form of NaUO₃, in space group Pnma, lies 7 meV per atom below the crystal.", "The magnetic order is undecided, since the lowest states are too close to rank with confidence.", "The gap depends on the order: in r²SCAN+U and on the same k-points, another state, with opposed spins and no net moment, has a gap that is 0.33 eV wider.", "The electrons with a U may settle in several states, and this is the lowest that a search found in this cell. An order of f orbitals can distort a crystal far more here than it really does."]}, "run_times": {"this_property": ["r²SCAN+U single point with density of states (10 atoms, 5×5×5 k-mesh, 1,584-point k-mesh for the density of states, spin-polarised): 1.8 min on 16 vCPUs (Intel Xeon)."]}}